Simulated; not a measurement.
{"formula": "Y2NbPt3Ge4", "space_group": "P-4m2", "property": "electric field gradients and quadrupole couplings", "method": {"name": "r²SCAN", "program": "dft", "known_error": "These runs use the DFT code's usual PAW data, as the ground state did."}, "notes": ["The gradients are for atoms at rest. Vzz is the tensor's principal value of largest size. A coupling is the size of eQVzz/h, for the isotope's tabulated quadrupole moment Q (Stone, IAEA, INDC(NDS)-0833, 2021). A site's number counts its element's sites in the structure's order.", "Spin–orbit coupling is left out, which can move the gradients at and beside Pt. In our tests it moved some heavy elements' by next to nothing, and Bi's in Bi₂Se₃ by over half.", "The gradients are those of the magnetic state, whose order, uneven filling of the orbitals or slight distortion can give a site a gradient or an asymmetry that the structure's symmetry forbids. Where it makes a site's atoms differ, the largest is given. An NQR line leaves out the hyperfine field of that order, which would split it."], "caution": "Some of these results are doubtful; see the notes after them.", "values": {"sites": {"Y": {"Vzz_1e21_V_per_m2": 2.51, "asymmetry": 0.84}, "Nb": {"Vzz_1e21_V_per_m2": -0.48, "asymmetry": 0.0, "isotope": "93Nb", "quadrupole_coupling_size_MHz": 3.74, "highest_NQR_line_MHz": 0.624}, "Pt1": {"Vzz_1e21_V_per_m2": 19.7, "asymmetry": 0.0, "Vzz_axis": "along c"}, "Pt2": {"Vzz_1e21_V_per_m2": 5.03, "asymmetry": 0.44, "Vzz_axis": "at right angles to c"}, "Ge1": {"Vzz_1e21_V_per_m2": -6.48, "asymmetry": 0.0, "isotope": "73Ge", "quadrupole_coupling_size_MHz": 30.7, "highest_NQR_line_MHz": 5.12}, "Ge2": {"Vzz_1e21_V_per_m2": -6.59, "asymmetry": 0.0, "isotope": "73Ge", "quadrupole_coupling_size_MHz": 31.2, "highest_NQR_line_MHz": 5.2}, "Ge3": {"Vzz_1e21_V_per_m2": 8.87, "asymmetry": 0.73, "isotope": "73Ge", "quadrupole_coupling_size_MHz": 42.0, "highest_NQR_line_MHz": 6.69}}}, "structure": {"cell": {"a": 4.187, "c": 10.751}, "sites": [["Y", "2g", 0, 0.5, 0.2591], ["Nb", "1a", 0, 0, 0], ["Pt", "1b", 0.5, 0.5, 0], ["Pt", "2g", 0, 0.5, 0.6284], ["Ge", "1c", 0.5, 0.5, 0.5], ["Ge", "1d", 0, 0, 0.5], ["Ge", "2g", 0, 0.5, 0.8563]], "relaxed_in": "r²SCAN", "starting_structure": "a calculated one from the Alexandria database"}, "ground_state": {"method": "r²SCAN", "program": "dft", "energy_above_hull_meV_per_atom": 83, "magnetic_order": "antiferromagnetic", "kind_of_order_is_decided_in_this_method": false}, "notes_on_the_results": {"notes": ["At Pt2, a coarser mesh of k-points changes the gradient by 8%.", "By Löwdin's projections in the DFT code, Pt1's d orbitals hold 8.94 electrons, and dxy + dx²−y² − (dxz + dyz)/2 − dz² is −0.06, with z along the axis of Vzz; Pt2's d orbitals hold 8.97 electrons, and dxy + dx²−y² − (dxz + dyz)/2 − dz² is +0.01, with z along the axis of Vzz. These counts move charge from anions to cations, so they compare only between sites with like neighbours, and to about 0.03 electron. A positive imbalance makes Vzz more positive, but uneven p orbitals, which aren't counted, often outweigh it.", "The gradient at Pt1 and Pt2 is what is left of large parts that cancel.", "At Y, Nb, Ge1, Ge2 and Ge3, a coarser mesh of k-points may change the gradient by up to a quarter, or by 0.04 × 10²¹ V/m² where it is small.", "We haven't compared a gradient at Pt1 and Pt2 with measurement, so the known error doesn't cover it.", "Where the asymmetry is near 1, Vzz's sign and axis say little.", "The remaining notes are on the crystal's structure and ground state.", "The magnetic order is undecided, since the lowest states are too close to rank with confidence. Only some starts reach its moments, and DFT often gives such a metal moments that the real one lacks, so this one's may not be real.", "Spin–orbit coupling takes the ground state's density of states at the Fermi level from 0.36 to 0.43 per eV per atom."]}, "run_times": {"this_property": ["r²SCAN single point with electric field gradients (20 atoms, 484 k-points, spin-polarised): 2.8 min on 16 vCPUs (Intel Xeon).", "r²SCAN single point with electric field gradients on a coarser k-mesh as a check (20 atoms, 288 k-points, spin-polarised): 2.0 min on 16 vCPUs (Intel Xeon).", "r²SCAN single point (20 atoms, 288 k-points, spin-polarised): 91 s on 16 vCPUs (AMD EPYC).", "Together these used 1.7 vCPU-hours."]}}